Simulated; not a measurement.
{"formula": "YbS", "space_group": "Fm-3m", "property": "relaxed structure and ground state", "method": {"name": "PBE0", "program": "our DFT code", "in_general": "The crystal is relaxed with density functional theory in our DFT code, a plane-wave PAW code, using PBE0, a hybrid functional with a quarter of exact exchange, with spin. DFT starts from a learned potential's guess (PET-MAD or PET-OMat) where that lies near the starting structure, and from the starting structure too where the guess goes far. A few collinear magnetic orders are tried wherever a moment survives, and the relaxation keeps the starting symmetry unless such an order lowers it. All this is at 0 K, for perfectly ordered crystals, without zero-point energy, spin–orbit coupling, a Hubbard U or long-range dispersion forces. Here r²SCAN relaxes each crystal first and searches its magnetic orders. PBE0 then relaxes it again on a coarser k-mesh, and its energy is corrected to the usual mesh by the change that r²SCAN shows between the two. In HSE06, where we tested it, that leaves an error of about 2 meV per atom in an insulator, and up to 20 in a metal. Where both functionals give a crystal no moments and a gap of over 0.15 eV, and r²SCAN shows that the coarser mesh displaces its structure, that is corrected in the same way.", "caveats": ["With divalent ytterbium a hybrid's gap can depend on the code. In HSE06, on the same structures of YbS, YbSe and YbTe, VASP's gap was narrower than that of our DFT code by 12 to 17%, which is about 0.1 eV. In those DFT code is probably nearer to HSE06's own result, since its all-electron and PAW gaps differed by 1% in YbSe, though no independent code has confirmed that. YbB₆ went the other way, with a small gap in VASP and none in our DFT code."]}, "notes": ["Yb's 4f electrons are in the valence. Functionals often place such levels poorly, and we haven't tested PBE0 on them."], "structure": {"cell": {"a": 5.708}, "sites": [["Yb", "4a", 0, 0, 0], ["S", "4b", 0.5, 0.5, 0.5]], "relaxed_in": "PBE0", "starting_structure": "a measured one from the Crystallography Open Database", "before_relaxation": {"space_group": "Fm-3m", "cell": {"a": 5.677}, "sites": [["Yb", "4a", 0, 0, 0], ["S", "4b", 0.5, 0.5, 0.5]]}}, "values": {"volume_Å3_per_atom": 23.24, "density_g_per_cm3": 7.33, "formation_energy_eV_per_atom": -2.304, "band_gap_eV": 1.74, "least_direct_gap_eV": 1.94, "magnetic_order": "none"}, "measured": ["Measured at an unlisted temperature: a = 5.677 Å (Valence Instab. Relat. Narrow-Band Phenom., Proc. Int. Conf., page 61, 1977; COD 1538573). The relaxed volume is 1.6% larger."], "notes_on_the_results": {"notes": ["Relaxed YbS: space group Fm-3m, 2 atoms in the primitive cell, 23.24 Å³ per atom, 7.33 g/cm³", "Neighbours: Yb has 6 S at 2.85 Å [YbS₆ octahedron]. S has 6 Yb at 2.85 Å.", "Formation energy: −2.304 eV per atom, from fcc Yb (space group Fm-3m) and orthorhombic S₈ (space group Fddd).", "Magnetism: no moments. No lower state with moments came from a search in r²SCAN.", "PBE0 began from r²SCAN's result, and ran on a coarser k-mesh. r²SCAN makes this crystal a metal, unlike PBE0, so it can't correct the energy for that mesh, which may leave it off by up to about 20 meV per atom.", "r²SCAN had relaxed the crystal to 21.46 Å³ per atom.", "Band gap (PBE0): 1.74 eV, indirect, from Γ to X. The least direct gap is 1.94 eV, at X. On this structure r²SCAN has no gap."]}, "run_times": {"this_calculation": ["Our DFT code, r²SCAN single point, 6 runs (2 atoms): from 2 s (11×11×11 k-mesh, light settings) to 8 s (11×11×11 k-mesh, spin-polarised, light settings) on 4 vCPUs (Intel Xeon), summing to 25 s.", "Our DFT code, r²SCAN relaxation, 2 runs (2 atoms): 20 s (17×17×17 k-mesh, 2 steps) and 39 s (12×12×12 k-mesh, 7 steps) on 4 vCPUs (Intel Xeon).", "Our DFT code, PBE0 relaxation (2 atoms, 1,024 k-points, 5 steps): 1.9 min on 16 vCPUs (Intel Xeon).", "Our DFT code, r²SCAN single point with band energies (2 atoms, 1,024 k-points, bands at 145 k-points): 4 s on 4 vCPUs (Intel Xeon).", "Our DFT code, PBE0 single point (2 atoms, 7×7×7 k-mesh): 15 s on 16 vCPUs (Intel Xeon).", "Our DFT code, PBE0 single point with band energies (2 atoms, 7×7×7 k-mesh, bands at 2 k-points): 35 s on 16 vCPUs (Intel Xeon).", "Together these used 49 vCPU-minutes."]}}